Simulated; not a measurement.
{"formula": "Bi2InNbO7", "space_group": "Imma", "property": "effective masses", "method": {"name": "r²SCAN without spin–orbit coupling or phonons, as the bare bands' conductivity masses, averaged over each edge's carriers at 300 K", "program": "The DFT code and BoltzTraP2 26.3.1", "known_error": "Without spin–orbit coupling, masses in compounds of Tl, Pb, Bi, Po or At can be far off, and in our tests on two lead chalcogenides were about four times the measured ones or more."}, "notes": ["A carrier's mass is the harmonic mean over directions.", "The distance to the next band is the least at one k-point, among the states within 0.1 eV of the edge.", "Spin–orbit coupling on its heavy atoms can change the masses markedly.", "Coordinates of k are in the reciprocal axes of the conventional cell.", "The remaining notes are on the crystal's structure and ground state.", "The gap of an oxide of Zn, Cd, In or tetravalent Sn in r²SCAN is often half the real one.", "With spin–orbit coupling a gap in r²SCAN is usually too narrow, so it needn't be nearer the real one than the gap without."], "structure": {"cell": {"a": 7.479, "b": 7.578, "c": 10.682}, "sites": [["Bi", "4a", 0, 0, 0], ["Bi", "4c", 0.25, 0.25, 0.25], ["In", "4d", 0.25, 0.25, 0.75], ["Nb", "4b", 0, 0, 0.5], ["O", "4e", 0, 0.25, 0.1295], ["O", "4e", 0, 0.25, 0.4518], ["O", "4e", 0, 0.25, 0.8492], ["O", "16j", 0.1955, 0.0259, 0.6256]], "relaxed_in": "r²SCAN", "starting_structure": "a calculated one from the Materials Project"}, "values": {"electron_mass_mₑ": 0.66, "electron_masses_by_direction_mₑ": {"along c": 0.43, "along b": 0.9, "along a": 0.95}, "electron_density_of_states_mass_mₑ": 0.63, "effective_density_of_conduction_states_at_300_K_per_cm3": 1.3e+19, "conduction_bottom_at": "zone-boundary point k = (0, 0, 1)", "distance_to_the_next_conduction_band_eV": 0.25, "hole_mass_mₑ": 2.8, "hole_masses_by_direction_mₑ": {"along a": 1.7, "along b": 2.5, "along c": 12}, "hole_density_of_states_mass_mₑ": 3.8, "effective_density_of_valence_states_at_300_K_per_cm3": 1.8e+20, "valence_top_at": "zone-boundary point k = (0, 0, 1)", "distance_to_the_next_valence_band_eV": 0.03}, "ground_state": {"method": "r²SCAN", "program": "dft", "energy_above_hull_meV_per_atom": 58, "magnetic_order": "none"}, "run_times": {"this_property": ["r²SCAN single point with band energies, 5 runs (22 atoms, 3×3×3 k-mesh): from 9 s (bands at 38 k-points) to 26 s (bands at 320 k-points) on 16 vCPUs (AMD EPYC), summing to 95 s.", "r²SCAN single point with band energies (22 atoms, 3×3×3 k-mesh, bands at 29 k-points): 16 s on 4 vCPUs (AMD EPYC).", "BoltzTraP2, band interpolation and Boltzmann transport (22 atoms, 5 bands, 525 irreducible k-points): 17 s on 4 vCPUs (AMD EPYC).", "Together these used 28 vCPU-minutes."]}}